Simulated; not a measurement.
{"title": "Diffusion of Ti through Ir, by vacancies", "series": ["Guests in Ir, on the host's site", "Ti in elemental metals, on the host's site"], "method": "Plane-wave PAW DFT in our DFT code, in a neutral periodic cell of the ideal crystal, of fixed size, at 0 K, with no zero-point energy or spin–orbit coupling. The learned potential PET-OMat-S 1.0 proposed starting structures, and gives none of the values. r²SCAN relaxed them with quicker settings: a 2×2×2 k-mesh, a smearing of 0.2 eV, coarser grids, larger cores for a host's late metals, and plane waves that fade out around 390 eV. r²SCAN's energies are single points at those structures, on a 6×6×6 mesh (interpolated from a coarser one) with that cutoff at 570 eV and a search for lower electronic and magnetic states, and are extrapolated from a smearing of 0.1 eV to none. PBEsol, RPBE and optB86b-vdW gave single points on the coarse mesh, with spin only where r²SCAN has moments and with those structures stretched to each one's own lattice, and take r²SCAN's correction for the mesh.", "search": "The potential found 4 forms and tried 23 paths between them. r²SCAN then made 5 relaxations, screened the saddles that could matter by single points, and made 5 climbing-image elastic bands, from bent starts. No saddle's vibrations were calculated. The search allows one vacancy, within 4.9 Å of the guest, and at most one host atom on a wrong site, so it leaves out clusters of vacancies. This is diffusion through the perfect lattice, while in a real film grain boundaries are often much faster.", "definitions": "The migration barrier is the highest saddle of the lowest path found on which the guest can travel without end, over the defect's lowest form. The pair has to travel as a whole, so the vacancy must also get round the guest, or leave it and come back. A binding energy is positive where the two attract. The activation energies are the highest saddle over the lone guest on its site, with and without the cost of making the vacancy, and hold at low temperature while few guests are paired. But where a vacancy costs less than the binding energy, most guests on these sites are paired in equilibrium, so the one with equilibrium vacancies counts from the pair, and equals the migration barrier. Clusters aren't allowed for. A guest that prefers another sort of site has to pay that difference too. A removed host atom joins the host. A relaxation volume is by how much the defect would swell a free crystal, and directions are on the conventional cell's three axes.", "known_errors": "Against measurements, the main method's activation energies were 7% off on average (0.23 eV, and at worst 32% too low, for Pt in Pt) for self-diffusion in 9 metals, and 6% off on average (0.22 eV, and at worst 17% too high, for Al in Zr) for 14 solutes in Ni, W, Ti and Zr. Differences between guests in one host were off by 0.28 eV, which is 74% of their mean size, and 10 of the 11 over 0.3 eV had the right sign. That misses our mark for the differences. The barrier wasn't checked apart from the other terms. In tests, a final mesh 1.6 times as dense moved 9 barriers by 0.01 eV on average (0.4% of their size, and 0.03 eV at most), and 21 vacancies' formation energies by 0.03 eV on average (1.4% of their size, and 0.13 eV at most). Cells of twice the size moved 14 barriers by 0.09 eV on average (3.0% of their size, and 0.39 eV at most), and 12 vacancies' formation energies by 0.07 eV on average (2.3% of their size, and 0.29 eV at most). VASP in our DFT code's place moved 7 barriers by 0.01 eV on average (0.3% of their size, and 0.02 eV at most), and 4 vacancies' formation energies by 0.01 eV on average (0.3% of their size, and 0.02 eV at most). The search can miss a lower path or form. Of 53 routes that a test searched again, twice as hard and with other potentials, 4 ended with a saddle or a resting form over 0.1 eV lower, and 2 with one that much higher, by up to 23% of the barrier. Binding energies are less sure in proportion. The denser mesh moved 7 of them by 0.03 eV on average (9% of their size, and 0.06 eV at most), and the larger cells moved 10 by 0.04 eV (10%, and 0.14 eV at most).", "doubts": ["Some of these results are doubtful; see the notes after them."], "host": {"name": "Ir", "structure": "face-centred cubic", "space_group": "Fm-3m (225)", "r²SCAN lattice constants, Å": [3.845, 3.845, 3.845], "r²SCAN bulk modulus, GPa": 377, "supercell": "108 sites, at least 11.53 Å from their images"}, "values": {"migration barrier, eV": {"r²SCAN": 2.65, "PBEsol": 2.78, "RPBE": 2.45, "optB86b-vdW": 2.58}, "vacancy's formation energy, eV": {"r²SCAN": 1.66, "PBEsol": 1.84, "RPBE": 1.48, "optB86b-vdW": 1.75}, "activation energy with equilibrium vacancies, eV": {"r²SCAN": 4.42, "PBEsol": 4.79, "RPBE": 4.04, "optB86b-vdW": 4.46}, "binding energy of the lowest pair, eV": {"r²SCAN": -0.11, "PBEsol": -0.17, "RPBE": -0.1, "optB86b-vdW": -0.12}, "activation energy at a fixed concentration of vacancies, eV": {"r²SCAN": 2.76, "PBEsol": 2.95, "RPBE": 2.56, "optB86b-vdW": 2.7}, "r²SCAN binding energy of a pair 4.71 Å apart, eV": -0.11, "the path's highest hop that moves the guest": {"in which": "the guest moves 2.53 Å", "its top over the lowest pair, eV": {"r²SCAN": 1.67, "PBEsol": 1.72, "RPBE": 1.57, "optB86b-vdW": 1.68}}, "directions": "That barrier is for travel in all three dimensions.", "agreement": "r²SCAN, PBEsol, RPBE and optB86b-vdW put the migration barrier from 2.45 to 2.78 eV, a spread of 12% of r²SCAN's value."}, "rates": {"about": "Each is log₁₀ of a rate in s⁻¹, as ν exp(−E/kT) with that functional's energy. ν is 3.1 THz, the frequency in a sine-shaped well of the limiting hop's r²SCAN height, length and mass. That leaves out the entropy and the number of equivalent hops, which can add two or more decades, and an error of 0.1 eV is 0.75 decades at 400 °C.", "one pair's passages over the highest saddle": {"100 °C": {"r²SCAN": -23.3, "PBEsol": -25.1, "RPBE": -20.6, "optB86b-vdW": -22.4}, "400 °C": {"r²SCAN": -7.3, "PBEsol": -8.3, "RPBE": -5.9, "optB86b-vdW": -6.9}, "800 °C": {"r²SCAN": 0.1, "PBEsol": -0.6, "RPBE": 1.0, "optB86b-vdW": 0.4}}, "one guest atom's, with equilibrium vacancies": {"100 °C": {"r²SCAN": -47.2, "PBEsol": -52.2, "RPBE": -42.0, "optB86b-vdW": -47.7}, "400 °C": {"r²SCAN": -20.6, "PBEsol": -23.4, "RPBE": -17.7, "optB86b-vdW": -20.9}, "800 °C": {"r²SCAN": -8.3, "PBEsol": -10.0, "RPBE": -6.5, "optB86b-vdW": -8.4}}}, "the lowest form, in r²SCAN": {"form": "The guest is on a site of Ir, 0.0 Å from its centre. Empty site: Ir (4.7 Å from the guest).", "guest's nearest atoms' distances, Å": {"Ir": [2.7, 2.7, 2.7, 2.7, 2.7, 2.71, 2.71, 2.71, 2.71, 2.71, 2.73, 2.73]}, "guest's Bader charge, e": 1.62, "guest's Bader volume, Å³": 8.1, "guest's moment, μB": 0.0, "relaxation volume, Å³": -4.7, "atoms around the guest (x y z from it, Å)": "Ir -1.91 -0.02 1.90; Ir 1.90 -0.02 -1.91; Ir 0.00 1.91 1.91; Ir 1.91 1.91 0.00; Ir -1.91 -0.03 -1.91; Ir 1.91 -1.92 0.00; Ir 0.00 -1.92 1.91; Ir -1.91 1.91 0.00; Ir 0.00 1.91 -1.91; Ir 1.91 0.00 1.91; Ir -0.02 -1.94 -1.92; Ir -1.92 -1.94 -0.02"}, "the highest saddle, in r²SCAN": {"on a hop in which": "an atom of Ir moves 2.66 Å", "that atom's nearest atoms' distances, Å": {"Ir": [2.48, 2.48, 2.49, 2.51, 2.86, 2.91, 2.93, 2.98]}, "guest's nearest atoms' distances, Å": {"Ir": [2.64, 2.66, 2.67, 2.7, 2.7, 2.71, 2.74, 2.74, 2.75, 2.77, 2.78]}, "guest's Bader charge, e": 1.63, "guest's Bader volume, Å³": 8.5, "guest's moment, μB": 0.0, "relaxation volume, Å³": -1.1, "atoms around the guest (x y z from it, Å)": "Ir -1.84 -0.04 -1.89; Ir 0.06 -1.83 1.92; Ir -1.86 0.05 1.91; Ir -1.86 1.96 -0.01; Ir 1.98 -1.84 0.00; Ir 0.20 -1.82 -2.00; Ir 0.06 1.98 1.90; Ir 1.98 0.07 1.90; Ir 0.05 1.97 -1.92; Ir 2.00 0.09 -1.92; Ir 1.95 1.97 -0.01"}, "path": {"about": "Energies here are r²SCAN's with the quicker settings, over form A, which is the lowest with the final ones. These hops can be repeated without end, and each round advances the guest by 1.36 Å along [1 0 -1] on average.", "forms": {"A": {"energy, eV": 0.0, "form": "The guest is on a site of Ir, 0.0 Å from its centre. Empty site: Ir (4.7 Å from the guest)."}, "B": {"energy, eV": 0.06, "form": "The guest is on a site of Ir, 0.1 Å from its centre. Empty site: Ir (2.6 Å from the guest)."}}, "hops": [{"from": "A", "to": "B", "in which": "an atom of Ir moves 2.66 Å", "top, eV": 2.72}, {"from": "B", "to": "B", "in which": "the guest moves 2.53 Å", "top, eV": 1.59}, {"from": "B", "to": "A", "in which": "an atom of Ir moves 2.66 Å", "top, eV": 2.72}]}, "notes_on_the_results": {"doubts": ["With the quicker settings r²SCAN also found a structure 0.19 eV under the lowest pair, in which the defect has come apart or disordered the host. It isn't counted."]}, "run_times": ["r²SCAN relaxation of the perfect supercell, in our DFT code (108 atoms): 62 s on 16 vCPUs (AMD EPYC).", "r²SCAN single points at the full cutoff, on the fine mesh with a search for lower electronic states, and on the coarse mesh, in our DFT code, 8 runs (107 to 108 atoms): 1,034 to 1,741 s each on 16 vCPUs (AMD EPYC).", "single points in PBEsol, RPBE, optB86b-vdW, in our DFT code, 4 runs (107 to 108 atoms): 226 to 2,544 s each on 8 vCPUs (AMD EPYC).", "relaxations of a reference crystal or molecule in each functional, in our DFT code, 4 runs (1 to 2 atoms): 8 to 19 s each on 8 vCPUs (AMD EPYC).", "a search for forms and paths with the learned potential PET-OMat-S 1.0, which only proposes structures (107 atoms): 126 s on 8 vCPUs (Intel Xeon).", "a stretch of the search for the lowest path, which is many r²SCAN relaxations and elastic bands, in our DFT code (107 atoms): 1,407 s on 16 vCPUs (AMD EPYC).", "a search for single sites' forms with the learned potential PET-OMat-S 1.0, which only proposes structures, 2 runs (107 to 108 atoms): 43 to 73 s each on 4 vCPUs (Intel Xeon).", "r²SCAN relaxations of one site, in our DFT code, 2 runs (107 to 108 atoms): 82 to 219 s each on 8 vCPUs (AMD EPYC)."]}